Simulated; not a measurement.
{"formula": "K2YPuO6", "space_group": "Fm-3m", "property": "effective masses", "method": {"name": "r²SCAN without spin–orbit coupling or phonons, as the bare bands' conductivity masses, averaged over each edge's carriers at 300 K", "program": "The DFT code and BoltzTraP2 26.3.1"}, "notes": ["The distance to the next band is the least at one k-point, among the states within 0.1 eV of the edge.", "The masses are averaged over magnetic domains.", "The moments are held in their order, which a real crystal may have lost at 300 K. Another order, even of nearly the same energy, can halve or double a heavy mass.", "In reality an actinide's 5f bands are much changed by spin–orbit coupling and by correlation, which are left out, so the figures for any edge that is made of them are only a rough guide.", "The remaining notes are on the crystal's structure and ground state.", "A partly filled 5f shell has several states in r²SCAN, and a calculation can end in one that is up to 0.1 eV per atom above the lowest, with another gap and another ranking of the magnetic orders.", "r²SCAN puts the filled 5f levels of plutonium too high and the empty ones too low, so the real gap may be much wider than r²SCAN's, as it was by 1.5 to 2 eV in our tests of three dioxides.", "With spin–orbit coupling a gap in r²SCAN is usually too narrow, so it needn't be nearer the real one than the gap without.", "r²SCAN can choose the wrong magnetic order, or give one to a crystal that really has none."], "caution": "Some of these results are doubtful; see the notes after them.", "values": {"electron_mass_mₑ": 13, "electron_density_of_states_mass_mₑ": 21, "effective_density_of_conduction_states_at_300_K_per_cm3": 2.4e+21, "distance_to_the_next_conduction_band_of_its_spin_eV": 0.0, "hole_mass_mₑ": 5.9, "hole_density_of_states_mass_mₑ": 27, "effective_density_of_valence_states_at_300_K_per_cm3": 3.6e+21, "distance_to_the_next_valence_band_of_its_spin_eV": 0.0}, "structure": {"cell": {"a": 8.487}, "sites": [["K", "8c", 0.25, 0.25, 0.25], ["Y", "4a", 0, 0, 0], ["Pu", "4b", 0.5, 0.5, 0.5], ["O", "24e", 0.2643, 0, 0]], "relaxed_in": "r²SCAN", "starting_structure": "a calculated one from the Alexandria database"}, "ground_state": {"method": "r²SCAN", "program": "dft", "energy_above_hull_meV_per_atom": 0, "magnetic_order": "antiferromagnetic"}, "notes_on_the_results": {"notes": ["Two bands of one spin meet at the conduction bottom, to within 5 meV.", "The magnetic cell is twice as large as the crystal's primitive cell. That folds the bands, so the next band can be the same one, brought from another wavevector.", "The remaining notes are on the crystal's structure and ground state.", "The ground state's moments on plutonium are the spins alone, without the orbital moments that spin–orbit coupling brings. The real moments on plutonium, and their order, may be quite different, or they may vanish."], "on_the_method": {"known_error": "We have no test on magnets or on bands as narrow as its electrons' and holes', whose masses depend strongly on the functional, and whose real carriers often hop as small polarons."}}, "run_times": {"this_property": ["r²SCAN single point with band energies, 7 runs (20 atoms, 108 k-points, spin-polarised): from 10 s (bands at 14 k-points) to 1.9 min (bands at 320 k-points) on 16 vCPUs, summing to 6.9 min.", "BoltzTraP2, band interpolation and Boltzmann transport (20 atoms, 38 bands, 442 irreducible k-points): 30 s on 4 vCPUs (Intel Xeon).", "Together these used 1.9 vCPU-hours."]}}